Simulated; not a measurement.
{"formula": "CuCrS2", "space_group": "P3m1", "property": "band gap", "method": {"name": "HSE06, without phonons or spin–orbit coupling", "program": "dft", "known_error": "In our tests on 44 magnetic insulators of 3d metals, HSE06 missed the measured gap, mostly an edge of absorption, by 0.7 eV on average, and was usually too wide."}, "notes": ["Whether the gap is direct is judged in the zone of the magnetic cell, which is twice as large as the crystal's primitive cell and folds its bands.", "HSE06 can open a false gap in a magnetic chalcogenide, pnictide or intermetallic compound of V, Cr, Fe, Co or Ni that is really a metal, or make a real gap far too wide: in one of our tests three times the measured one.", "The remaining notes are on the crystal's structure and ground state.", "r²SCAN can choose the wrong magnetic order, or give one to a crystal that really has none."], "values": {"band_gap_eV": 1.43, "gap_type": "indirect", "least_direct_gap_eV": 1.91}, "measured": ["Measured on CrCuS2 (R3m): band gap 0.83 eV (nanostructure, UV-vis-NIR absorption).", "Measured on CrCuS2 (R3m): smallest direct gap 1.21 eV (nanostructure, UV-vis-NIR absorption)."], "structure": {"cell": {"a": 3.545, "c": 6.008}, "sites": [["Cu", "1a", 0, 0, 0], ["Cr", "1b", "1/3", "2/3", 0.4276], ["S", "1a", 0, 0, 0.6336], ["S", "1c", "2/3", "1/3", 0.1913]], "relaxed_in": "r²SCAN", "starting_structure": "a calculated one from the Open Quantum Materials Database"}, "ground_state": {"method": "r²SCAN", "program": "dft", "energy_above_hull_meV_per_atom": 37, "band_gap_eV": 0.68, "magnetic_order": "antiferromagnetic"}, "notes_on_the_results": {"notes": ["The remaining notes are on the crystal's structure and ground state.", "Another structure of this formula, a measured one (COD 9012113) in space group R3m, lies 27 meV per atom below the crystal."]}, "run_times": {"this_property": ["HSE06 single point with band energies (8 atoms, 72 k-points, bands at 3 k-points, spin-polarised): 34 s on 16 vCPUs (AMD EPYC)."]}}